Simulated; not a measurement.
{"formula": "AgIn5Se8", "space_group": "P-42m", "property": "point defect", "of": {"defect": "interstitial Ag"}, "method": {"name": "HSE06 supercell at one k-point, with the atoms held where r²SCAN+rVV10 left them after a search in PBEsol, and corrected for its size", "program": "VASP 6.6.1, with our DFT code for the band gap and the permittivities, and pydefect 0.10.1 for the correction"}, "notes": ["Charges from +3 to −1 were calculated, in a supercell of 56 atoms whose images lie 11.6 Å apart. There, at one mean-value k-point, away from Γ, VASP relaxed 13 defect structures with PBEsol, and then, with r²SCAN+rVV10, the best at each charge that the defect held. A relaxation stops, often at its first step in the second functional, once it is predicted to gain under 4 meV more in the first or 8 meV in the second, and that gain is counted. One that runs out of steps may have up to 50 meV left. The size correction (after Kumagai and Oba) uses a static permittivity of 10.4 to 11.5 by axis.", "Where Ag has a partly filled d or f shell, its levels are less sure, since its structures and spins come from semilocal functionals, and a hybrid too can misplace such a shell.", "Only its likeliest places were calculated, so a lower one may have been missed. Only the nearest neighbours are listed, so longer bonds may be left out.", "A shallow level's depth isn't the hybrid's own, since the model takes its mass and permittivity from the study in r²SCAN.", "The remaining notes are on the crystal's structure and ground state.", "A real form can lie above another if it is made at high pressure or temperature. DFT can also misrank two forms, as r²SCAN puts rutile above anatase, and hcp Co above bcc.", "r²SCAN+rVV10 puts Cu's and Ag's filled d levels too high, so such a compound's gap is typically 0.6 to 1.1 eV too narrow, and can close."], "caution": "Some of these results are doubtful; see the notes after them.", "values": {"host_band_gap_eV": 1.18, "stable_charges": [1, 0], "transition_levels": [{"charges": "+1/0", "above_valence_band_eV": 1.17, "below_conduction_band_eV": 0.02, "kind": "shallow donor"}]}, "structure": {"cell": {"a": 5.799, "c": 11.761}, "sites": [["Ag", "1a", 0, 0, 0], ["In", "1b", 0.5, 0.5, 0.5], ["In", "4m", 0, 0.5, 0.2453], ["Se", "4n", 0.225, 0.225, 0.3883], ["Se", "4n", 0.2754, 0.2754, 0.8836]], "relaxed_in": "r²SCAN+rVV10", "starting_structure": "a measured one from the Crystallography Open Database"}, "ground_state": {"method": "r²SCAN+rVV10", "program": "our DFT code", "energy_above_hull_meV_per_atom": 6, "magnetic_order": "none"}, "notes_on_the_results": {"notes": ["VASP then ran HSE06 on three of the defect's structures and on the perfect cell, with the atoms held. Those are the states that were stable in r²SCAN or might become so, with any other spin that lay lowest in PBEsol but that neither of the two could hold, and the hybrid hasn't tested any other charge. The valence-band top is the perfect cell's highest level, moved by r²SCAN's step from its k-point to the true top, and the gap of 1.2 eV is HSE06's by our DFT code.", "As the Fermi level rises through the gap, the defect's charge goes from +1 to 0. (+1/0) is shallow: no deeper state of its electron was found, and a hydrogen-like model with a calculated band mass of 0.14 free-electron masses binds it by roughly 0.016 eV. No negative state was found to be stable in the gap.", "Counting from the valence-band top, the study from r²SCAN+rVV10's energies, in the same gap, has (+1/0) shallow, about 0.016 eV from the conduction-band bottom by a hydrogen-like model.", "At a charge of +1, it has 4 Se at 2.62 Å.", "In HSE06 some of the charge is in a band at a charge of +2 and 0, so those are left out.", "These further numbers aren't settled. A state at a charge of 0 isn't counted, since some of the charge is in a band. If it is counted, then by HSE06's own states, at +2, +1 and 0, (+1/0) lies 0.52 eV inside the conduction band. The energy of so spread an electron depends on the cell. At its one k-point, the perfect crystal's lowest empty level lies 0.76 eV above the conduction-band bottom, and the electron gains up to 0.08 eV by exchange with itself.", "The remaining notes are on the crystal's structure and ground state.", "The crystal lies 6 meV per atom above another structure of this formula, one built by analogy with a form of AgIn₅S₈, in space group F-43m."], "on_the_method": {"known_error": "This sort of defect wasn't checked systematically, but donors' levels deeper than 0.1 eV were 0.3 eV from measured ones on average, and anion vacancies' 0.5 eV."}}, "run_times": {"this_property": ["Our DFT code, r²SCAN single point, 2 runs (14 atoms): 17 s (32 k-points) and 29 s (100 k-points) on 4 vCPUs (AMD EPYC).", "Our DFT code, r²SCAN single point with band energies (14 atoms, 64 k-points, bands at 59 k-points): 21 s on 16 vCPUs (AMD EPYC).", "Our DFT code, r²SCAN single point with band energies (14 atoms, 64 k-points, bands at 14 k-points): 31 s on 4 vCPUs (AMD EPYC).", "Our DFT code, HSE06 single point with band energies (14 atoms, 75 k-points, bands at 2 k-points): 4.1 min on 16 vCPUs (AMD EPYC).", "Our DFT code, r²SCAN single point with band energies (14 atoms, 75 k-points, bands at 4 k-points): 15 s on 4 vCPUs (AMD EPYC).", "Our DFT code, r²SCAN DFPT Γ-point phonons, permittivity and Born charges with their ground state (14 atoms, 100 k-points, 405-point k-mesh for the density and further k-points of its own for the field's response): 4.1 min on 16 vCPUs (AMD EPYC).", "pydefect, finite-size charge corrections, 17 runs: 2 to 3 s each on 4 vCPUs (AMD EPYC), summing to 36 s.", "Its runs, timed or not, include those on the perfect crystal, and the semilocal search for the defect's structures."]}}